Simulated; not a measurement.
{"material": "amorphous Hf₀.₈Mg₀.₂O₁.₈ on monolayer MoSe₂", "family": "amorphous insulators on monolayer channels", "design": {"channel": "MoSe2", "host": "Hf", "guest": "Mg", "share": 0.2, "nitrogen": 0}, "what": "one periodic stack of amorphous Hf₀.₈Mg₀.₂O₁.₈ and monolayer MoSe₂, with two interfaces", "formula": "Hf36Mg9Mo12H8O85Se24", "method": "A stack is periodic, with one perfect trigonal prismatic sheet of 12 formula units between the two faces of a film of the insulator. The film was melted and quenched alone by the learned potential PET-MAD, with every mass set to 25 u, and four hydrogens on each face, which extra anions balance (two H₂O in an oxide). Restraints kept it within 21 Å, the anions apart, and each hydrogen on an anion near its face. That potential, with D3's dispersion, laid the sheet on the film and set the stack's height. Then r²SCAN+rVV10 relaxed its atoms for up to about eight steps at Γ, and r²SCAN at one other k-point lined up the sheet and the film's middle by the potentials at their atoms. The insulator's edges are medians over 6 cells of the glass alone, which PET-MAD quenched and r²SCAN relaxed. They are from PBE0 with 1/ε∞ of exact exchange, in one snapshot of PET-MAD's zero-point and 300 K vibrations. The sheet is cut from the 2H crystal, as r²SCAN+rVV10 relaxes that. Its edges are the free sheet's in HSE06, each moved as spin–orbit coupling moves r²SCAN's. The code is our DFT code, but for the crystal, the spin–orbit shifts and the glass's ε∞, which are VASP's.", "check_against_measurements": {"summary": "This method failed its check, against 20 barriers for holes by photoemission on MoS₂ and WS₂ of one or more layers. A change of insulator was 1.31 eV off (root mean square), where 0.5 was allowed and predicting no change gives 1.28. The values were 1.0 eV off, and the worst, one each of TiO₂ and ZnO, 2.5 eV. Three changes of channel on silica were 0.95 eV off, against 0.57. Six conduction edges by internal photoemission were from 0.4 eV too low to 1.4 eV too high. These figures are from before hydrogen was tethered to the anions in the melt. The channel's gap, which the barrier for electrons subtracts, is unchecked, as are the density, the permittivity and the bonds.", "properties": {}}, "caveats": ["The barriers rest on the dipoles of the film's faces, which the potential and the assumed amount of hydrogen set, and the standard errors leave that out. The potential feels no long-range field, and nothing keeps a film unpolarised. So a stack's barriers are for the film's middle, between faces whose own can differ by 2 eV. An insulator that is grown on a sheet may meet it quite differently, and its screening of the sheet's gap isn't included.", "A stack has a gap if r²SCAN gives it over 0.3 eV at its one k-point. The others are averaged in, and the mean is unsound if they are the majority.", "By our own rule, a cell is partly crystallised if its cations' strongest Bragg peak is over half a perfect crystal's. Glassy ones have 0.15 to 0.4 of it, and some lie between.", "The hybrid's gaps of these glasses can miss those of real films by about 2 eV either way. Silica's is 9.9 eV against a measured 8.9 (Afanas'ev and Stesmans, 2000).", "The quick quench leaves defects in some films, such as molecules of water, or silicon with under four anions."], "this_stack": {"electron_barrier_ev": 2.36, "hole_barrier_ev": 2.03, "r2scan_gap_at_one_k_point_ev": 2.002}, "mean_of_all_stacks": {"electron_barrier_ev": 2.124, "hole_barrier_ev": 2.266, "percent_with_a_gap": 100.0}, "partly_crystallised": false, "strongest_bragg_peak_of_the_cations": 0.251, "closest_pair_across_without_hydrogen": {"atoms": "Se–O", "angstrom": 3.05}, "hydrogens_on_no_anion": 0, "oxygens_with_two_or_more_hydrogens": 1, "quench_ps": 14.4, "structure_from_learned_potential": {"lattice_angstrom": [[11.46, 0.0, 0.0], [-5.73, 9.924, 0.0], [0.0, 0.0, 24.745]], "sites_fractional": [["Mo", 0.1873, 0.6805, 0.071], ["Se", 0.8536, 0.3452, 0.0051], ["Se", 0.8548, 0.3455, 0.1379], ["Mo", 0.3556, 0.0123, 0.0733], ["Se", 0.0194, 0.6795, 0.0048], ["Se", 0.021, 0.6783, 0.1389], ["Mo", 0.1872, 0.1791, 0.0736], ["Se", 0.8539, 0.8446, 0.0056], ["Se", 0.8533, 0.8458, 0.1396], ["Mo", 0.3544, 0.5129, 0.0727], ["Se", 0.0219, 0.1781, 0.0054], ["Se", 0.019, 0.179, 0.1389], ["Mo", 0.5205, 0.8454, 0.0722], ["Se", 0.1884, 0.5124, 0.0046], ["Se", 0.1867, 0.5154, 0.1373], ["Mo", 0.5217, 0.3454, 0.0739], ["Se", 0.1884, 0.0123, 0.0079], ["Se", 0.187, 0.0115, 0.14], ["Mo", 0.6876, 0.6787, 0.0728], ["Se", 0.3557, 0.345, 0.0075], ["Se", 0.3537, 0.3465, 0.1403], ["Mo", 0.8537, 0.0115, 0.0721], ["Se", 0.5211, 0.6785, 0.0058], ["Se", 0.5207, 0.6795, 0.1395], ["Mo", 0.6868, 0.1783, 0.0724], ["Se", 0.3554, 0.8475, 0.005], ["Se", 0.3533, 0.8441, 0.1392], ["Mo", 0.8541, 0.5129, 0.072], ["Se", 0.5205, 0.1795, 0.0062], ["Se", 0.5217, 0.1783, 0.1403], ["Mo", 0.0194, 0.8443, 0.073], ["Se", 0.686, 0.5113, 0.006], ["Se", 0.689, 0.5131, 0.1398], ["Mo", 0.0213, 0.3457, 0.0716], ["Se", 0.6873, 0.0121, 0.0054], ["Se", 0.687, 0.0118, 0.139], ["Hf", 0.2159, 0.9928, 0.5496], ["O", 0.53, 0.9597, 0.3261], ["O", 0.3393, 0.2093, 0.3703], ["Hf", 0.075, 0.668, 0.5117], ["O", 0.9584, 0.4105, 0.3645], ["O", 0.0783, 0.6332, 0.5923], ["O", 0.3742, 0.6263, 0.7708], ["O", 0.9188, 0.1386, 0.5982], ["Hf", 0.26, 0.7299, 0.6321], ["Hf", 0.2923, 0.4935, 0.707], ["O", 0.3079, 0.6064, 0.5861], ["O", 0.979, 0.5749, 0.803], ["Hf", 0.3784, 0.799, 0.4605], ["Hf", 0.9772, 0.2632, 0.4094], ["O", 0.4579, 0.4749, 0.3705], ["O", 0.0019, 0.0952, 0.7888], ["O", 0.8055, 0.1191, 0.3802], ["Mg", 0.0602, 0.1955, 0.7221], ["Hf", 0.2768, 0.3341, 0.4024], ["O", 0.4303, 0.086, 0.5637], ["Hf", 0.5214, 0.4469, 0.5435], ["Hf", 0.5588, 0.1418, 0.4993], ["Mg", 0.5308, 0.3515, 0.3518], ["O", 0.1679, 0.3783, 0.3516], ["O", 0.8118, 0.9088, 0.8399], ["O", 0.9131, 0.1426, 0.4814], ["O", 0.8301, 0.234, 0.8083], ["O", 0.0729, 0.06, 0.5416], ["O", 0.2131, 0.6219, 0.4821], ["O", 0.4301, 0.6972, 0.6713], ["O", 0.9397, 0.6637, 0.3366], ["O", 0.3672, 0.8566, 0.7948], ["Mg", 0.7371, 0.9732, 0.489], ["O", 0.6281, 0.9286, 0.6475], ["Hf", 0.3456, 0.5087, 0.8352], ["O", 0.6245, 0.2048, 0.6752], ["O", 0.705, 0.7247, 0.3807], ["O", 0.1329, 0.3738, 0.2391], ["O", 0.2166, 0.6589, 0.3038], ["O", 0.2518, 0.8568, 0.5041], ["O", 0.8484, 0.806, 0.6207], ["O", 0.6707, 0.4212, 0.7557], ["Hf", 0.4702, 0.3558, 0.766], ["Hf", 0.7781, 0.4624, 0.4796], ["O", 0.2519, 0.3211, 0.8904], ["O", 0.5591, 0.3784, 0.6118], ["O", 0.5962, 0.6224, 0.5899], ["Hf", 0.5422, 0.0447, 0.6236], ["O", 0.4678, 0.0999, 0.425], ["O", 0.8432, 0.8674, 0.4702], ["Mg", 0.9985, 0.4225, 0.6711], ["Hf", 0.5397, 0.6253, 0.4241], ["O", 0.6525, 0.265, 0.3431], ["Hf", 0.0283, 0.0325, 0.4617], ["O", 0.3985, 0.4489, 0.4705], ["O", 0.2461, 0.1204, 0.6144], ["Mg", 0.3843, 0.2882, 0.6482], ["O", 0.8063, 0.5705, 0.5556], ["O", 0.6466, 0.8416, 0.7649], ["Hf", 0.7923, 0.0397, 0.7855], ["O", 0.1735, 0.9659, 0.7716], ["O", 0.2321, 0.0785, 0.4714], ["O", 0.424, 0.8625, 0.5847], ["Mg", 0.7243, 0.3778, 0.6304], ["O", 0.6595, 0.6009, 0.4858], ["O", 0.2814, 0.8356, 0.3945], ["O", 0.3262, 0.3637, 0.5664], ["O", 0.3871, 0.9247, 0.6903], ["O", 0.085, 0.3754, 0.7362], ["O", 0.716, 0.8773, 0.5587], ["O", 0.4604, 0.4526, 0.6971], ["O", 0.5732, 0.9734, 0.4636], ["O", 0.5172, 0.6869, 0.8659], ["Hf", 0.4757, 0.827, 0.7389], ["O", 0.5018, 0.1981, 0.7964], ["O", 0.5325, 0.5047, 0.8214], ["O", 0.1522, 0.3681, 0.456], ["O", 0.7172, 0.664, 0.7343], ["O", 0.6601, 0.4645, 0.2921], ["O", 0.875, 0.3572, 0.6109], ["O", 0.7393, 0.4918, 0.4014], ["Mg", 0.1357, 0.7609, 0.3337], ["O", 0.1816, 0.8733, 0.6239], ["Hf", 0.8721, 0.7271, 0.3986], ["O", 0.5782, 0.3315, 0.5014], ["O", 0.0139, 0.8107, 0.5445], ["Hf", 0.2654, 0.4894, 0.5173], ["Hf", 0.7938, 0.748, 0.5387], ["Hf", 0.3728, 0.0164, 0.7662], ["O", 0.1751, 0.5845, 0.6853], ["Hf", 0.1021, 0.4637, 0.3006], ["Hf", 0.8258, 0.9743, 0.6402], ["Hf", 0.8899, 0.2762, 0.5441], ["O", 0.3445, 0.1584, 0.7122], ["O", 0.8728, 0.4059, 0.7279], ["Hf", 0.2734, 0.0189, 0.3985], ["O", 0.607, 0.0423, 0.7611], ["Hf", 0.8654, 0.6025, 0.7471], ["O", 0.1206, 0.0286, 0.8846], ["Hf", 0.9606, 0.7102, 0.6234], ["O", 0.8117, 0.5557, 0.664], ["O", 0.4723, 0.7002, 0.5039], ["O", 0.6779, 0.1275, 0.5617], ["Mg", 0.6404, 0.5699, 0.6637], ["O", 0.8783, 0.7378, 0.8122], ["Hf", 0.0031, 0.4202, 0.7987], ["Hf", 0.5175, 0.7511, 0.5892], ["O", 0.0142, 0.7739, 0.7013], ["Hf", 0.1647, 0.9886, 0.684], ["Hf", 0.814, 0.4512, 0.3322], ["Hf", 0.623, 0.0938, 0.3774], ["Hf", 0.1266, 0.2136, 0.595], ["O", 0.2228, 0.953, 0.3174], ["Hf", 0.6909, 0.2509, 0.7527], ["O", 0.0293, 0.0412, 0.6703], ["O", 0.2957, 0.3677, 0.7764], ["Hf", 0.0094, 0.9414, 0.8209], ["O", 0.434, 0.7135, 0.4004], ["O", 0.8485, 0.0841, 0.7095], ["O", 0.9253, 0.4467, 0.2643], ["O", 0.95, 0.4604, 0.5051], ["O", 0.201, 0.3108, 0.6656], ["Hf", 0.6852, 0.7119, 0.8076], ["Mg", 0.3878, 0.785, 0.338], ["O", 0.0763, 0.1563, 0.3993], ["O", 0.0519, 0.9046, 0.4057], ["O", 0.095, 0.3561, 0.5589], ["O", 0.9367, 0.6557, 0.4585], ["O", 0.1574, 0.4667, 0.8492], ["O", 0.7508, 0.265, 0.4709], ["H", 0.1716, 0.3162, 0.2427], ["H", 0.6678, 0.5505, 0.2846], ["H", 0.9017, 0.432, 0.2264], ["H", 0.1979, 0.002, 0.2935], ["H", 0.2325, 0.228, 0.8866], ["H", 0.133, 0.9959, 0.9188], ["H", 0.1639, 0.3146, 0.8897], ["H", 0.5124, 0.7643, 0.8778]]}, "structure_after_r2scan": {"lattice_angstrom": [[11.46, 0.0, 0.0], [-5.73, 9.924, 0.0], [0.0, 0.0, 24.745]], "sites_fractional": [["Mo", 0.2804, 0.6651, 0.0619], ["Se", 0.9469, 0.331, 0.9944], ["Se", 0.9452, 0.3301, 0.1287], ["Mo", 0.4472, 0.9977, 0.062], ["Se", 0.1132, 0.6647, 0.9947], ["Se", 0.1133, 0.6634, 0.1295], ["Mo", 0.2799, 0.1646, 0.0625], ["Se", 0.9459, 0.8305, 0.9955], ["Se", 0.9463, 0.8301, 0.1299], ["Mo", 0.4476, 0.4977, 0.0614], ["Se", 0.111, 0.1634, 0.9967], ["Se", 0.1133, 0.1653, 0.1298], ["Mo", 0.6135, 0.8306, 0.0618], ["Se", 0.2807, 0.4992, 0.9949], ["Se", 0.2824, 0.4992, 0.1285], ["Mo", 0.613, 0.3302, 0.0619], ["Se", 0.2796, 0.9974, 0.9955], ["Se", 0.2805, 0.9976, 0.1294], ["Mo", 0.7801, 0.6638, 0.0624], ["Se", 0.4463, 0.3298, 0.9946], ["Se", 0.4471, 0.3314, 0.1292], ["Mo", 0.9455, 0.9968, 0.063], ["Se", 0.615, 0.6644, 0.9946], ["Se", 0.613, 0.6638, 0.1291], ["Mo", 0.7796, 0.1638, 0.0615], ["Se", 0.4472, 0.8313, 0.9947], ["Se", 0.4471, 0.8312, 0.1291], ["Mo", 0.9467, 0.4974, 0.0618], ["Se", 0.6132, 0.164, 0.9944], ["Se", 0.6137, 0.1641, 0.1291], ["Mo", 0.1129, 0.8303, 0.0625], ["Se", 0.7798, 0.4974, 0.9948], ["Se", 0.7798, 0.4964, 0.1292], ["Mo", 0.1136, 0.3322, 0.0623], ["Se", 0.7805, 0.997, 0.9946], ["Se", 0.7786, 0.9974, 0.1294], ["Hf", 0.1896, 0.9947, 0.553], ["O", 0.5032, 0.9656, 0.3309], ["O", 0.3125, 0.2137, 0.3745], ["Hf", 0.0481, 0.6707, 0.5146], ["O", 0.9292, 0.4146, 0.3653], ["O", 0.054, 0.637, 0.5947], ["O", 0.3517, 0.6302, 0.7739], ["O", 0.8946, 0.1433, 0.6022], ["Hf", 0.235, 0.7315, 0.6342], ["Hf", 0.2704, 0.497, 0.7104], ["O", 0.2846, 0.6089, 0.5887], ["O", 0.9596, 0.5776, 0.8062], ["Hf", 0.3534, 0.8026, 0.4646], ["Hf", 0.9504, 0.269, 0.4108], ["O", 0.43, 0.4807, 0.3724], ["O", 0.9803, 0.0949, 0.7925], ["O", 0.7804, 0.1222, 0.3827], ["Mg", 0.039, 0.1988, 0.7265], ["Hf", 0.2482, 0.3404, 0.4032], ["O", 0.4055, 0.0881, 0.5671], ["Hf", 0.4959, 0.4497, 0.5468], ["Hf", 0.5341, 0.1465, 0.5027], ["Mg", 0.5025, 0.3552, 0.3544], ["O", 0.1327, 0.3755, 0.3509], ["O", 0.7908, 0.9103, 0.8437], ["O", 0.8882, 0.1483, 0.4845], ["O", 0.8071, 0.2354, 0.8123], ["O", 0.0455, 0.0623, 0.5455], ["O", 0.1888, 0.6268, 0.4868], ["O", 0.4076, 0.6999, 0.6742], ["O", 0.9107, 0.669, 0.3403], ["O", 0.3447, 0.8593, 0.7974], ["Mg", 0.7122, 0.9774, 0.4923], ["O", 0.6047, 0.9327, 0.6511], ["Hf", 0.3255, 0.5137, 0.8383], ["O", 0.6014, 0.2074, 0.6785], ["O", 0.6771, 0.7299, 0.3845], ["O", 0.1241, 0.4151, 0.2344], ["O", 0.1875, 0.6648, 0.3081], ["O", 0.2259, 0.8609, 0.507], ["O", 0.8235, 0.8087, 0.6241], ["O", 0.6481, 0.4241, 0.7594], ["Hf", 0.4475, 0.3581, 0.7685], ["Hf", 0.7516, 0.4656, 0.4818], ["O", 0.2406, 0.319, 0.8912], ["O", 0.5347, 0.3818, 0.6149], ["O", 0.5729, 0.6261, 0.5925], ["Hf", 0.5178, 0.0478, 0.6265], ["O", 0.4419, 0.1044, 0.429], ["O", 0.8171, 0.8708, 0.4733], ["Mg", 0.9746, 0.4238, 0.6753], ["Hf", 0.5123, 0.6289, 0.4275], ["O", 0.6257, 0.2703, 0.3467], ["Hf", 0.0023, 0.0373, 0.4655], ["O", 0.3717, 0.4503, 0.4731], ["O", 0.2217, 0.1235, 0.6177], ["Mg", 0.3591, 0.2921, 0.6513], ["O", 0.7842, 0.5753, 0.5587], ["O", 0.6247, 0.8448, 0.7685], ["Hf", 0.77, 0.042, 0.7895], ["O", 0.1488, 0.9651, 0.7736], ["O", 0.2048, 0.0815, 0.4754], ["O", 0.4006, 0.865, 0.5877], ["Mg", 0.6997, 0.3794, 0.6335], ["O", 0.6345, 0.6034, 0.489], ["O", 0.2544, 0.8398, 0.3986], ["O", 0.301, 0.3657, 0.5694], ["O", 0.3644, 0.9282, 0.693], ["O", 0.0636, 0.3792, 0.7406], ["O", 0.6924, 0.8823, 0.5621], ["O", 0.4379, 0.4566, 0.7], ["O", 0.5484, 0.9778, 0.4668], ["O", 0.4951, 0.6936, 0.8688], ["Hf", 0.4545, 0.8307, 0.7416], ["O", 0.4785, 0.1999, 0.7991], ["O", 0.51, 0.5079, 0.8248], ["O", 0.1269, 0.3794, 0.456], ["O", 0.6949, 0.6675, 0.7375], ["O", 0.631, 0.469, 0.2944], ["O", 0.8528, 0.3615, 0.6143], ["O", 0.7113, 0.4965, 0.4044], ["Mg", 0.1069, 0.7665, 0.3385], ["O", 0.157, 0.8761, 0.6269], ["Hf", 0.8448, 0.733, 0.4025], ["O", 0.5549, 0.3353, 0.5059], ["O", 0.9891, 0.8144, 0.5474], ["Hf", 0.2396, 0.4914, 0.5197], ["Hf", 0.7689, 0.7518, 0.5418], ["Hf", 0.3494, 0.0183, 0.7688], ["O", 0.1521, 0.5866, 0.6876], ["Hf", 0.0748, 0.4718, 0.3013], ["Hf", 0.803, 0.9786, 0.6439], ["Hf", 0.8663, 0.2802, 0.5473], ["O", 0.32, 0.1633, 0.7157], ["O", 0.8494, 0.4073, 0.7316], ["Hf", 0.2479, 0.0235, 0.4029], ["O", 0.5844, 0.0444, 0.7641], ["Hf", 0.8435, 0.6044, 0.7506], ["O", 0.1106, 0.0277, 0.8854], ["Hf", 0.9342, 0.7115, 0.6265], ["O", 0.7875, 0.5567, 0.6674], ["O", 0.4495, 0.7046, 0.5063], ["O", 0.6545, 0.1332, 0.5644], ["Mg", 0.6177, 0.5736, 0.6667], ["O", 0.855, 0.7373, 0.8158], ["Hf", 0.981, 0.4214, 0.8034], ["Hf", 0.4943, 0.7543, 0.5926], ["O", 0.9896, 0.7747, 0.7042], ["Hf", 0.1408, 0.9909, 0.687], ["Hf", 0.7855, 0.4567, 0.3348], ["Hf", 0.5986, 0.0999, 0.3816], ["Hf", 0.1022, 0.2165, 0.5983], ["O", 0.197, 0.9583, 0.3215], ["Hf", 0.668, 0.2531, 0.7563], ["O", 0.0053, 0.0435, 0.6737], ["O", 0.2745, 0.3727, 0.7793], ["Hf", 0.9865, 0.9404, 0.8239], ["O", 0.4051, 0.7156, 0.4037], ["O", 0.8265, 0.0878, 0.7136], ["O", 0.8963, 0.4548, 0.2658], ["O", 0.9232, 0.4628, 0.5075], ["O", 0.1776, 0.3142, 0.6688], ["Hf", 0.6627, 0.7141, 0.8108], ["Mg", 0.3602, 0.7901, 0.3419], ["O", 0.0514, 0.1618, 0.4034], ["O", 0.0252, 0.9093, 0.4094], ["O", 0.0707, 0.3575, 0.5604], ["O", 0.9102, 0.6596, 0.4614], ["O", 0.1348, 0.463, 0.8536], ["O", 0.7232, 0.2682, 0.4708], ["H", 0.1149, 0.3302, 0.2241], ["H", 0.6356, 0.5535, 0.287], ["H", 0.8853, 0.4688, 0.2282], ["H", 0.1715, 0.0085, 0.2981], ["H", 0.222, 0.2265, 0.8854], ["H", 0.1464, 0.9901, 0.9108], ["H", 0.1517, 0.3106, 0.8909], ["H", 0.4895, 0.7731, 0.8768]]}, "definitions": "The barrier for holes is the channel's valence edge less the insulator's, and that for electrons is the insulator's conduction edge less the channel's. By our own rule, the glass's valence edge passes over one filled level for every 20 anions, which in oxides usually puts it 0.2 to 0.7 eV under the highest, and with nitrogen can put it further. Its conduction edge passes over up to as many empty levels that are spread over fewer than ten atoms.", "run_times": ["r²SCAN and HSE06 on the channel in our DFT code, 2 runs (3 to 12 atoms): 10 to 58 s each on 16 vCPUs (AMD EPYC).", "melt, quench and vibrations of the glass with PET-MAD, 6 runs (98 atoms): 1,162 to 2,651 s each on 4 vCPUs (AMD EPYC, Intel Xeon).", "r²SCAN relaxation of the glass in our DFT code, 6 runs (98 atoms): 187 to 298 s each on 16 vCPUs (AMD EPYC).", "levels of the glass in our DFT code, once with HSE06 and twice with dielectric-dependent PBE0, 6 runs (98 atoms): 358 to 426 s each on 16 vCPUs (AMD EPYC).", "melt and quench of the film with PET-MAD, 16 runs (138 atoms): 1,072 to 2,748 s each on 4 vCPUs (AMD EPYC, Intel Xeon).", "relaxation of the sheet on the film with PET-MAD and D3, 16 runs (174 atoms): 331 to 861 s each on 4 vCPUs (AMD EPYC, Intel Xeon).", "r²SCAN+rVV10 relaxation of the stack in our DFT code, 16 runs (174 atoms): 94 to 286 s each on 16 vCPUs (AMD EPYC, Intel Xeon)."]}